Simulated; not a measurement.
{"formula": "Zr3Cr2Ga6", "space_group": "Pmmn", "property": "magnetic moments under pressure", "method": {"name": "r²SCAN, from cells of slightly less and more volume with the shape and atoms relaxed, at 0 K", "program": "dft", "known_error": "In our tests of r²SCAN on three strongly magnetic metals, the net moment's fall with pressure was within 12% of the measured one in two of them, but three times too small in YFe₂, and in 29 crystals whose d ln m/d ln V was 1 or more, another meta-GGA found no magnetic order in half, and typically differed by a factor of two in the rest."}, "notes": ["The remaining notes are on the crystal's structure and ground state.", "r²SCAN puts the magnetic metals Cr, Fe and Co too low in energy beside many of their compounds, so one that has been made can seem unstable, most of all where that element is among its competing phases.", "r²SCAN can give a metal moments that are too large, or that the real one lacks, and can choose the wrong order."], "values": {"log_moment_slope_with_log_volume": 1.02, "hydrostatic_bulk_modulus_GPa": 107}, "structure": {"origin_choice": 2, "cell": {"a": 5.439, "b": 8.832, "c": 7.841}, "sites": [["Zr", "2a", 0.25, 0.25, 0.2369], ["Zr", "4e", 0.25, 0.5313, 0.6397], ["Cr", "4c", 0, 0, 0], ["Ga", "2a", 0.25, 0.25, 0.8739], ["Ga", "2b", 0.25, 0.75, 0.9165], ["Ga", "4e", 0.25, 0.5588, 0.2716], ["Ga", "4f", 0.0086, 0.25, 0.5538]], "relaxed_in": "r²SCAN", "starting_structure": "a calculated one from the Materials Project"}, "ground_state": {"method": "r²SCAN", "program": "dft", "energy_above_hull_meV_per_atom": 27, "magnetic_order": "antiferromagnetic"}, "notes_on_the_results": {"notes": ["With 2% less and more volume (steps of 0.02 in ln V), and the shape and atoms relaxed, in the same magnetic order, the pressure changes by +2.23 and −2.05 GPa, which is a bulk modulus of 107 GPa. Each 1% of volume changes a by 0.34%, b by 0.33% and c by 0.33%.", "The integral of the spin density's size, which is 0.71 μB per atom, changes by −2.12% when squeezed and by +1.95% when stretched, so d ln m/d ln V is 1.02."]}, "run_times": {"this_property": ["r²SCAN relaxation in a fixed cell, 8 runs (22 atoms, 240 k-points, spin-polarised): from 78 s (3 steps) to 3.0 min (4 steps) on 16 vCPUs (AMD EPYC), summing to 16 min."]}}